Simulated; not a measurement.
{"formula": "LaAlO3", "space_group": "R-3c", "property": "a dopant's or impurity's charge states, levels and formation energy", "of": {"defect": "C on Al's site"}, "series": ["Guests on Al's site in LaAlO3 (R-3c)", "C on Al's site in different crystals"], "results": {"r²SCAN": {"method": {"name": "r²SCAN supercell at one k-point, searched from several starting structures in PBEsol, corrected for its size, and set against HSE06's band edges, with the energies of the states that are stable or nearly so from a larger supercell of 200 atoms", "program": "VASP 6.6.1 for the supercells and the alignment of the band edges, and our DFT code for the host's permittivities, gap in HSE06 and competing phases, with our own scripts for the search, the relaxations and the size correction", "known_error": "As it's run here, 16 levels of single donors were 0.12 eV from measured ones on average, or 39% of their mean depth. It gave no value for 4 more, which may be the harder ones. The tests of the method as it's run here weren't blind: the calculation, and our rules for which values count, were refined after results on those cases had been seen, though nothing was fitted to them. With earlier builds and no larger supercell, a blind test missed our pass mark on 20 donors, whose depths were 0.15 eV from measured ones on average (75% of the mean depth). Formation energies were checked only for 8 interstitial 3d metals in Si, and were 0.43 eV (16%) from measured ones on average, and mostly too low.", "formation_energies": "They are VASP's, all lowered by 0.31 eV, which is our DFT code's difference from it on single points at a charge of +1, each with its own elements. That is because VASP's PAW files here are lighter. At a charge of 0 the shifted energy still lies about 0.15 eV below our DFT code's. The codes' difference can change with the guest's valence and bonds, so at another charge most of that shift may not apply."}, "values": {"host_band_gap_in_HSE06_eV": 5.32, "stable_charges": [1, 0, -1], "further_charges_may_be_stable": true, "transition_levels": [{"charges": "+1/0", "above_valence_band_eV": 3.94, "below_conduction_band_eV": 1.38}, {"charges": "0/-1", "above_valence_band_eV": 4.4, "below_conduction_band_eV": 0.92}], "formation_energy_with_fermi_level_at_valence_band_top_eV": {"+1": 1.07, "0": 5.01, "-1": 9.41}, "formation_energy_with_fermi_level_in_mid_gap_eV": 3.73, "growth_for_these_energies": {"favours_the_defect": "most", "chemical_potentials_from_elements_at_0_K_eV": {"C": 0.0, "Al": -4.65}, "in_equilibrium_with": ["elemental C", "solid La₂(CO₃)₃ from our own calculations", "solid La₂O₂(CO₃) from the Materials Project"]}, "unpaired_electrons": {"+1": 0, "0": 1, "-1": 0}, "capture_of_a_carrier": {"charge_before": 0, "captures": "hole", "zero_phonon_line_eV": 3.93, "relaxation_energy_eV": 1.82, "mean_phonon_energy_meV": 85, "huang_rhys_factor": 21.4, "classical_barrier_to_nonradiative_capture_eV": 0.61, "emission_peak_if_radiative_eV": 2.11, "emission_width_at_300_K_eV": 0.96}}, "bader_charges": {"method": "Bader's partition of r²SCAN's density in our DFT code, on VASP's structures and spins, in units of e. They are usually much smaller than formal charges.", "by_the_cell's_charge": {"+1": {"guest": 2.34, "atom_that_it_replaces": 2.6, "nearest_neighbours": [{"element": "O", "count": 3, "mean_charge": -1.34, "in_the_perfect_crystal": -1.58}]}, "0": {"guest": 1.65, "atom_that_it_replaces": 2.6, "nearest_neighbours": [{"element": "O", "count": 3, "mean_charge": -1.35, "in_the_perfect_crystal": -1.58}]}, "−1": {"guest": 1.17, "atom_that_it_replaces": 2.6, "nearest_neighbours": [{"element": "O", "count": 2, "mean_charge": -1.37, "in_the_perfect_crystal": -1.58}]}}}, "second_code": {"method": "Our DFT code repeated the stable states in r²SCAN as single points on VASP's structures and spins, with its own PAW files and its own energies of the elements. It then searched each for a lower electronic state, with the spin free and the atoms held. The structures, the band edges, any change in a larger supercell and any hydrogen-like estimate are taken from the first calculation, so those aren't checked.", "levels_above_valence_band": {"(+1/0)": {"VASP_eV": 3.94, "dft_eV": 4.08, "difference_as_percent_of_the_gap": 2.8}, "(0/−1)": {"VASP_eV": 4.4, "dft_eV": 4.4, "difference_as_percent_of_the_gap": -0.1}}, "formation_energy_from_the_elements_in_mid_gap": {"VASP_eV": 8.69, "dft_eV": 8.38, "difference_as_percent": -3.6}, "search_by_charge": {"+1": "It found no state more than 0.05 eV lower.", "0": "It found no state more than 0.05 eV lower.", "−1": "It found no state more than 0.05 eV lower."}}, "g0w0": {"method": "Our DFT code ran G₀W₀ from r²SCAN, without spin–orbit coupling, on the host's own cell, with a k-mesh of 3×3×3, and on the defect's closed shells, with the supercell's 80 sites and one k-point. A closed shell's quasiparticle gives the level with the atoms held, and our own code corrects that for the cell's size, taking its charge as a point. VASP's energy of the relaxation that follows is added where an electron leaves, and subtracted where one arrives. A level that takes several electrons at once is the mean of its steps. These levels weren't converged in the cell's size or checked against measurements, and a d or f level can depend strongly on the functional from which G₀W₀ starts.", "host's_gap_eV": 5.89, "levels": {"(+1/0)": {"r²SCAN's_level_as_percent_of_HSE06's_gap": 74, "G₀W₀'s_level_above_its_valence_band_eV": 4.46, "as_percent_of_its_gap": 76, "steps": [{"from_charge": 1, "to_charge": 0, "G₀W₀'s_level_with_the_atoms_held_eV": 5.98, "r²SCAN's_relaxation_energy_eV": 1.43, "change_in_a_larger_supercell_eV": -0.08}]}, "(0/−1)": {"r²SCAN's_level_as_percent_of_HSE06's_gap": 83, "G₀W₀'s_level_above_its_valence_band_eV": 4.51, "as_percent_of_its_gap": 77, "steps": [{"from_charge": -1, "to_charge": 0, "G₀W₀'s_level_with_the_atoms_held_eV": 1.65, "r²SCAN's_relaxation_energy_eV": 2.85, "change_in_a_larger_supercell_eV": 0.02}]}}}}, "HSE06": {"method": {"name": "HSE06 supercell at one k-point, with the atoms relaxed from where r²SCAN left them after a search in PBEsol, and corrected for its size, with r²SCAN's changes of energy in a larger supercell of 200 atoms", "program": "Our DFT code, after the semilocal runs in VASP 6.6.1, with our own scripts for the search, the relaxations and the size correction", "known_error": "As it's run here, 19 levels of single donors were 0.10 eV from measured ones on average, or 32% of their mean depth. It gave no value for 1 more, which may be the harder ones. The tests of the method as it's run here weren't blind: the calculation, and our rules for which values count, were refined after results on those cases had been seen, though nothing was fitted to them. With an earlier build of VASP, no larger supercell and the atoms held, a blind test missed our pass mark on 20 donors, whose depths were 0.13 eV from measured ones on average (59% of the mean depth)."}, "values": {"host_band_gap_eV": 5.48, "stable_charges": [1, 0, -1], "further_charges_may_be_stable": true, "transition_levels": [{"charges": "+1/0", "above_valence_band_eV": 4.24, "below_conduction_band_eV": 1.24}, {"charges": "0/-1", "above_valence_band_eV": 4.35, "below_conduction_band_eV": 1.13}], "capture_of_a_carrier": {"charge_before": 0, "captures": "hole", "zero_phonon_line_eV": 4.24, "relaxation_energy_eV": 2.04, "mean_phonon_energy_meV": 94, "huang_rhys_factor": 21.8, "classical_barrier_to_nonradiative_capture_eV": 0.6, "emission_peak_if_radiative_eV": 2.2, "emission_width_at_300_K_eV": 1.06}}}, "DD-RSH-CAM": {"method": {"name": "DD-RSH-CAM supercell at one k-point, with the atoms relaxed from where r²SCAN left them after a search in PBEsol, and corrected for its size, with r²SCAN's changes of energy in a larger supercell of 200 atoms", "program": "Our DFT code, after the semilocal runs in VASP 6.6.1, with our own scripts for the search, the relaxations and the size correction", "known_error": "As it's run here, 20 levels of single donors were 0.15 eV from measured ones on average, or 50% of their mean depth, and mostly too deep. The tests of the method as it's run here weren't blind: the calculation, and our rules for which values count, were refined after results on those cases had been seen, though nothing was fitted to them. With an earlier build of VASP, no larger supercell and the atoms held, a blind test missed our pass mark on 17 donors, whose depths were 0.19 eV from measured ones on average (79% of the mean depth)."}, "values": {"host_band_gap_eV": 6.42, "stable_charges": [1, 0, -1], "further_charges_may_be_stable": true, "transition_levels": [{"charges": "+1/0", "above_valence_band_eV": 5.08, "below_conduction_band_eV": 1.34}, {"charges": "0/-1", "above_valence_band_eV": 5.12, "below_conduction_band_eV": 1.29}], "capture_of_a_carrier": {"charge_before": 0, "captures": "hole", "zero_phonon_line_eV": 5.08, "relaxation_energy_eV": 2.23, "mean_phonon_energy_meV": 99, "huang_rhys_factor": 22.6, "classical_barrier_to_nonradiative_capture_eV": 0.91, "emission_peak_if_radiative_eV": 2.85, "emission_width_at_300_K_eV": 1.13}}}}, "agreement": "The functionals r²SCAN, HSE06 and DD-RSH-CAM agree that this defect can turn positive (a donor level) or negative (an acceptor level), and that it is stable at a charge of +1, 0 and −1. A level counts here however deep it is, and needn't dope the crystal. Further charges may be stable in each. Of the levels that can be compared, (+1/0) differs most: r²SCAN, HSE06 and DD-RSH-CAM put it 74%, 77% and 79% of the way up their gaps, and differ by 5% of the gap. These results aren't independent: the hybrids start from r²SCAN's structures and spins, or from each other's, and try no other charge, and r²SCAN takes HSE06's band edges.", "formation_energy_from_the_elements_in_mid_gap": {"about": "The guest comes from its element at 0 K, and any atom that it replaces returns to its own, so no compound limits their chemical potentials. The Fermi level is in the middle of HSE06's gap, and each method has its own lowest charge there. The elements have r²SCAN's structures and magnetic orders in each method, but for weak moments and moves worth under 0.05 eV, and any change that r²SCAN found in a larger supercell is added in each. Unless it's noted otherwise, the r²SCAN and rev-vdW-DF2 values are VASP's, shifted by our DFT code's difference from it on single points in r²SCAN. The HSE06 value comes from the same code and supercells as its levels, with no dispersion forces. The rev-vdW-DF2 value comes from single points in VASP on r²SCAN's structures and spins, at each charge within 0.5 eV of the lowest in r²SCAN. HSE06's and rev-vdW-DF2's formation energies haven't been checked against measurements. The shift of VASP's values is 0.31 eV downwards.", "r²SCAN": {"program": "VASP, shifted towards our DFT code", "charge": 1, "energy_eV": 8.38}, "HSE06": {"program": "our DFT code", "charge": 1, "energy_eV": 8.08, "by_charge_with_fermi_level_at_valence_band_top_eV": {"+1": 5.34, "0": 9.58, "−1": 13.93}}, "rev-vdW-DF2": {"program": "VASP, shifted towards our DFT code", "charge": 1, "energy_eV": 8.11}, "agreement": {"on_the_sign": "they agree", "spread_eV": 0.3, "spread_as_percent_of_the_mean_size": 4}}, "explaining_quantities": {"about": "These are for the first supercell, and the charges that came out stable, except those whose energy is only an estimate. Each functional relaxes from the last one's structure, and stops once it's predicted to gain under 8 meV more (16 in r²SCAN, after its first step), so distances may be a few hundredths of an Å off its own minimum, or still the last one's. One k-point can split bonds that should be equal, by as much as 6% for a soft centre in a narrow gap, and so a splitting of that size doesn't show a real distortion. A guest's move off its site may be false too. Orbitals are Kohn–Sham ones at the supercell's one k-point, which misses the band edges, and count from that functional's own valence-band top with no correction for the cell's charge, so they aren't transition levels. The nearest atoms needn't all be bonded.", "host_band_edges_on_r²SCAN's_structure_with_the_mean_potentials_aligned": {"r²SCAN": {"valence_band_top_eV": 0.0, "conduction_band_bottom_eV": 4.39}, "HSE06": {"valence_band_top_eV": -0.78, "conduction_band_bottom_eV": 4.54}}, "host_static_permittivity_in_r²SCAN_principal_values": [26.1, 26.1, 29.2], "r²SCAN": {"moments_and_shares": "within VASP's atomic spheres", "nearest_atoms_of_the_replaced_atom_Å": {"O": [1.9, 1.9, 1.9, 1.9, 1.9, 1.9]}, "by_charge": {"+1": {"nearest_atoms_Å": {"O": [1.29, 1.29, 1.29, 2.68, 2.7], "La": [2.68]}, "guest_off_its_site_Å": 0.94, "largest_move_of_a_host_atom_Å": 0.35, "the_cell's_moment_μB": 0, "highest_filled_orbital": {"eV": 0.18, "percent_on_the_guest": 0}, "lowest_empty_orbital": {"eV": 4.12, "percent_on_the_guest": 37}}, "0": {"nearest_atoms_Å": {"O": [1.39, 1.39, 1.39, 2.56, 2.57, 2.59]}, "guest_off_its_site_Å": 0.75, "largest_move_of_a_host_atom_Å": 0.31, "the_cell's_moment_μB": 1, "moment_on_the_guest_μB": 0.47, "highest_filled_orbital": {"eV": 2.46, "percent_on_the_guest": 47}, "lowest_empty_orbital": {"eV": 4.67, "percent_on_the_guest": 0}}, "-1": {"nearest_atoms_Å": {"O": [1.31, 1.32, 2.24, 2.83], "La": [2.35, 2.72]}, "guest_off_its_site_Å": 1.53, "largest_move_of_a_host_atom_Å": 0.37, "the_cell's_moment_μB": 0, "highest_filled_orbital": {"eV": 1.5, "percent_on_the_guest": 30}, "lowest_empty_orbital": {"eV": 4.18, "percent_on_the_guest": 26}}}}, "HSE06": {"moments_and_shares": "Hirshfeld's and Voronoi's, in our DFT code", "nearest_atoms_of_the_replaced_atom_Å": {"O": [1.9, 1.9, 1.91, 1.91, 1.91, 1.91]}, "by_charge": {"+1": {"nearest_atoms_Å": {"O": [1.28, 1.28, 1.28, 2.7, 2.72], "La": [2.68]}, "guest_off_its_site_Å": 0.95, "largest_move_of_a_host_atom_Å": 0.36, "the_cell's_moment_μB": 0, "highest_filled_orbital": {"eV": 0.17, "percent_on_the_guest": 0}, "lowest_empty_orbital": {"eV": 5.58, "percent_on_the_guest": 36}}, "0": {"nearest_atoms_Å": {"O": [1.37, 1.38, 1.38, 2.58, 2.59, 2.61]}, "guest_off_its_site_Å": 0.77, "largest_move_of_a_host_atom_Å": 0.34, "the_cell's_moment_μB": 1, "moment_on_the_guest_μB": 0.55, "highest_filled_orbital": {"eV": 2.81, "percent_on_the_guest": 48}, "lowest_empty_orbital": {"eV": 5.82, "percent_on_the_guest": 0}}, "-1": {"nearest_atoms_Å": {"O": [1.3, 1.3, 2.29, 2.81], "La": [2.36, 2.71]}, "guest_off_its_site_Å": 1.55, "largest_move_of_a_host_atom_Å": 0.38, "the_cell's_moment_μB": 0, "highest_filled_orbital": {"eV": 1.61, "percent_on_the_guest": 39}, "lowest_empty_orbital": {"eV": 5.43, "percent_on_the_guest": 24}}}}, "DD-RSH-CAM": {"moments_and_shares": "Hirshfeld's and Voronoi's, in our DFT code", "nearest_atoms_of_the_replaced_atom_Å": {"O": [1.9, 1.9, 1.9, 1.9, 1.91, 1.91]}, "by_charge": {"+1": {"nearest_atoms_Å": {"O": [1.27, 1.27, 1.27, 2.71, 2.73], "La": [2.69]}, "guest_off_its_site_Å": 0.95, "largest_move_of_a_host_atom_Å": 0.38, "the_cell's_moment_μB": 0, "highest_filled_orbital": {"eV": 0.15, "percent_on_the_guest": 0}, "lowest_empty_orbital": {"eV": 6.84, "percent_on_the_guest": 2}}, "0": {"nearest_atoms_Å": {"O": [1.36, 1.37, 1.38, 2.58, 2.6, 2.63]}, "guest_off_its_site_Å": 0.77, "largest_move_of_a_host_atom_Å": 0.36, "the_cell's_moment_μB": 1, "moment_on_the_guest_μB": 0.55, "highest_filled_orbital": {"eV": 2.92, "percent_on_the_guest": 48}, "lowest_empty_orbital": {"eV": 6.85, "percent_on_the_guest": 0}}, "-1": {"nearest_atoms_Å": {"O": [1.29, 1.29, 2.34, 2.82], "La": [2.38, 2.7]}, "guest_off_its_site_Å": 1.55, "largest_move_of_a_host_atom_Å": 0.41, "the_cell's_moment_μB": 0, "highest_filled_orbital": {"eV": 1.72, "percent_on_the_guest": 41}, "lowest_empty_orbital": {"eV": 6.56, "percent_on_the_guest": 16}}}}}, "structure": {"host": {"relaxed_in": "r²SCAN", "relaxed_by": "our DFT code", "cell": {"a": 5.369, "c": 13.111}, "sites": [["La", "6a", 0, 0, 0.25], ["Al", "6b", 0, 0, 0], ["O", "18e", 0.47, 0, 0.25]], "starting_structure": "a measured one from the Crystallography Open Database"}, "defect_in_r²SCAN": {"supercell_vectors_Å": [[-5.369, 3.1, 8.74], [-5.369, -3.1, -8.74], [0.0, -6.199, 8.74]], "the_16_nearest_atoms_from_the_guest_by_charge_Å": {"+1": [["O", 1.1, -0.28, -0.61], ["O", 0.04, 0.6, 1.14], ["O", -1.12, -0.02, -0.65], ["La", -0.14, 2.55, -0.82], ["O", 1.21, -1.79, 1.59], ["O", -0.29, -2.59, -0.69], ["O", -1.67, -1.47, 1.57], ["La", -0.13, -0.91, -2.97], ["La", 2.64, 0.68, 1.51], ["O", 2.34, 2.16, -0.61], ["La", -2.85, 0.66, 1.5], ["O", 1.08, 1.37, -2.79], ["Al", 2.61, 0.81, -1.87], ["La", 2.48, -2.45, -0.64], ["Al", -0.15, 2.39, 2.63], ["Al", -2.92, 0.78, -1.89]], "0": [["O", 0.79, 0.81, -0.8], ["O", -0.58, -1.05, -0.7], ["O", 0.66, -0.43, 1.15], ["O", -2.11, -0.17, 1.45], ["O", -1.93, 1.39, -0.99], ["O", -0.35, 2.19, 1.34], ["La", 2.31, -1.19, -0.94], ["La", -0.61, -2.69, 1.36], ["La", -0.6, 0.48, -3.05], ["La", 2.08, 2.04, 1.34], ["Al", -0.49, -2.69, -2.0], ["La", -3.17, -0.99, -0.79], ["La", -0.61, 0.49, 3.36], ["Al", 2.21, -1.12, 2.42], ["O", 0.74, -1.65, -2.97], ["O", 0.88, -3.31, -0.89]], "-1": [["O", -0.21, -1.16, 0.58], ["O", -0.18, 0.11, -1.3], ["O", -1.36, 1.49, 0.98], ["La", 1.28, 1.6, 1.16], ["La", 1.3, -1.96, -1.37], ["O", 2.5, -0.83, 1.02], ["O", 2.56, 0.6, -1.28], ["Al", 1.25, -1.76, 2.02], ["Al", 1.24, 1.35, -2.34], ["O", -1.87, -2.0, -1.33], ["O", 0.96, 2.74, -1.1], ["O", 0.9, -0.21, 3.04], ["O", -2.88, 0.73, -1.29], ["O", -2.93, -0.89, 1.11], ["La", -1.55, 2.77, -1.17], ["La", -1.57, -0.21, 3.0]]}}}, "notes": {"on all the methods": ["Charges from +1 to −1 were calculated, in a supercell of 80 atoms whose images lie 10.7 Å apart. There, at one mean-value k-point, away from Γ, VASP relaxed 34 defect structures with PBEsol, and then, with r²SCAN, the best at each charge that the defect held. A relaxation stops, often at its first step in the second functional, once it is predicted to gain under 4 meV more in the first or 8 meV in the second (16 after its first step), and that gain is counted. One that runs out of steps may have up to 50 meV left. The size correction (after Kumagai and Oba) uses a static permittivity of 26 to 29 by axis. Of the structures in PBEsol, 20 began from random distortions, at charges of +1, 0 and −1. Where PBEsol left other forms near the best there, the lowest few were relaxed in r²SCAN too. Last, two in PBEsol began from the best structure of a nearby charge. That stage, with its finds carried to nearby charges, lowered the first supercell's own state by 0.43 eV at −1. Since the first supercell's size can decide between close structures, one more of them, at a charge of +1, was relaxed in r²SCAN in a larger one too. No clearly lower state came of that.", "Only the nearest neighbours are listed, so longer bonds may be left out.", "Every value leaves out spin–orbit coupling, which in r²SCAN hardly changes the host's gap.", "The host was relaxed with its symmetry kept. On a coarser k-mesh that both codes took, VASP's gap with the supercell's PAW files differs from our DFT code's in HSE06 by +0.005 eV (+0.1%), and in DD-RSH-CAM by +0.012 eV (+0.2%).", "DD-RSH-CAM's share of exact exchange comes from the electronic permittivity in r²SCAN, and wasn't made self-consistent. Fitted to the screening in the random-phase approximation on r²SCAN's bands, its inverse range is 1.53 Å⁻¹.", "The search can still miss a lower structure. In 91 settled defects of a random sample, twelve further random starting structures at each charge that they held lowered the least energy at some Fermi level by over 0.1 eV in 11, in r²SCAN's first supercell. The median of those falls was 0.4 eV (17% of the gap), and the largest 1.9 eV. Counting unstable charges too, 27 of 424 states fell by over 0.1 eV. This record's values include no such further random structures.", "At a charge of −1, the stage with random starts replaced the search's earlier state, for a gain of under 0.5 eV. That earlier state didn't go on to any larger supercell or hybrid, where it could be the lower. ", "To scale any error here, 0.1 eV is 1.9% of this crystal's gap in HSE06. The tests and other runs of ours that the methods' notes cite mostly used earlier builds of the programs."], "on r²SCAN": ["Aligned by the mean electrostatic potential, HSE06's valence-band top lies 0.78 eV below r²SCAN's, and its conduction-band bottom 0.14 eV above r²SCAN's, whose gap is 4.39 eV with the supercell's settings. Unless it is said below, a deep level stays put while those edges move, so its depth changes by that edge's shift.", "With r²SCAN, VASP also relaxed the states that are stable or nearly so in a larger supercell, of 200 atoms whose images lie 14.2 Å apart, and corrected them likewise. That changed their energies by −0.01 eV at +1, −0.09 eV at 0 and −0.08 eV at −1. The results include those changes, while the structures and the relaxation that follows a capture are the first cell's. Any other charge takes the change of the nearest one that was repeated. Counting from the valence-band top, the first cell alone gave (+1/0) at 4.02 eV; (0/−1) at 4.38 eV.", "At a charge of +1, it has 3 O at 1.29 Å, where Al had 6 O at 1.90 Å (of which 3 O are now 2.68 to 2.72 Å away), and lies 0.9 Å off the site. At a charge of 0, with one unpaired electron and 67% of the atoms' spin on one C, it has 3 O at 1.39 Å, where Al had 6 O at 1.90 Å (of which 3 O are now 2.56 to 2.59 Å away), and lies 0.8 Å off the site. At a charge of −1, it has 2 O at 1.32 Å, where Al had 6 O at 1.90 Å (of which 4 O are now 2.24 to 3.26 Å away), and lies 1.5 Å off the site.", "At a charge of 0 the defect can capture a hole from the valence-band top, which frees 3.93 eV. The atoms then move, by 3.9 amu^½ Å in mass-weighted distance, and give 1.82 eV to phonons, so the emission peaks at 2.11 eV. Of that relaxation, 0.40 eV is the correction for the cell's size, mostly for the ions' polarisation beyond it. The motion and its forces are only those within the cell. By the forces that set off that motion, the phonons' mean energy is 85 meV, and so the Huang–Rhys factor is 21. That makes the band 0.93 eV wide at half its height in the cold, and 0.96 eV at 300 K. The two states' parabolas cross 0.61 eV up, which is the classical barrier to capture without light. Any error in HSE06's gap passes into these energies. Stiff modes rule the phonons' mean energy, so the Huang–Rhys factor is a lower bound. The hole is taken from its band's edge, though by this method it first traps itself in this crystal, by 0.36 eV, which would lower the zero-phonon line by as much. In our tests of an earlier version of this method in GaN, emission peaks were 0.15 to 0.9 eV too low, or 4 to 26% of its gap.", "Much of the conduction-band bottom lies on La, whose 4f levels r²SCAN misplaces, so the defect's levels are less sure than usual. The search stops at a charge of −1, though the defect may have room for more electrons. So a level may be missing, and the formation energy too high where the Fermi level is high.", "O₂ is taken as no richer than at 1000 K and 1 bar, and all else is at 0 K.", "HSE06 often makes so wide a gap too narrow, by a few tenths of an eV or, in the widest, by over 2 eV, so levels may lie further from one edge or both than is given, and one just inside the true gap may be missed. The edges' error also passes into the formation energies of charged states, and of those with a shallow or localised carrier.", "The chemical potentials rest on energies at 0 K in r²SCAN, by our DFT code, of the elements, the host and any competing phases, each relaxed within its symmetry and searched for lower magnetic states in small cells. Those phases were picked from lists of known and predicted crystals by earlier calculations and learned potentials' estimates, so one may have been missed. Unmeasured cells that seem to be only the host with a little of the guest weren't counted.", "The potentials depend on a compound of which our lists have no measured structure. If it isn't really so stable, the defect would usually cost less."], "on HSE06": ["Our DFT code then relaxed the perfect cell and three of the defect's structures in HSE06, on the same lattice. The perfect cell's atoms moved by up to 0.03 Å, which gained 0.03 eV, and the defect's structures were given the same moves beforehand. The valence-band top and the gap of 5.48 eV are HSE06's by our DFT code for the crystal's own cell, whose atoms were relaxed likewise, but on a k-mesh and with its symmetry kept. That widened the gap by 0.16 eV.", "At each structure's end our DFT code searched for a lower electronic state, with the net spin free. The atoms were held in that search, so it can miss a state that is lower only once they have moved. For the states that count it found none more than 0.03 eV lower.", "With r²SCAN, VASP also relaxed the states that are stable or nearly so in a larger supercell, of 200 atoms whose images lie 14.2 Å apart, and corrected them likewise. That changed their energies by −0.01 eV at +1, −0.09 eV at 0 and −0.08 eV at −1. HSE06 wasn't run in that cell, and its energies at those charges are given the same changes. Any other charge takes the change of the nearest one that was repeated.", "As the Fermi level rises through the gap, the defect's charge goes from +1 to 0, then −1. (+1/0) lies 4.24 eV above the valence-band top and 1.24 eV below the conduction-band bottom. (0/−1) lies 4.35 eV above the valence-band top and 1.13 eV below the conduction-band bottom.", "Counting from the valence-band top, the study from r²SCAN's energies, in HSE06's gap of 5.32 eV on r²SCAN's structure, has (+1/0) at 3.93 eV; (0/−1) at 4.40 eV.", "At a charge of +1, it has 3 O at 1.28 Å, where Al had 6 O at 1.91 Å (of which 3 O are now 2.70 to 2.75 Å away), and lies 0.9 Å off the site. At a charge of 0, with one unpaired electron and 55% of the atoms' spin on one C, it has 3 O at 1.38 Å, where Al had 6 O at 1.91 Å (of which 3 O are now 2.58 to 2.61 Å away), and lies 0.8 Å off the site. At a charge of −1, it has 2 O at 1.30 Å, where Al had 6 O at 1.91 Å (of which 4 O are now 2.29 to 3.29 Å away), and lies 1.6 Å off the site.", "The defect's own relaxation in HSE06 gained 0.04 eV at +1, 0.03 eV at 0 and 0.06 eV at −1.", "At a charge of 0 the defect can capture a hole from the valence-band top, which frees 4.24 eV. The atoms then move, by 4.0 amu^½ Å in mass-weighted distance, and give 2.04 eV to phonons, so the emission peaks at 2.20 eV. Of that relaxation, 0.42 eV is the correction for the cell's size, mostly for the ions' polarisation beyond it. The motion and its forces are only those within the cell. By the forces that set off that motion, the phonons' mean energy is 94 meV, and so the Huang–Rhys factor is 22. That makes the band 1.03 eV wide at half its height in the cold, and 1.06 eV at 300 K. The two states' parabolas cross 0.60 eV up, which is the classical barrier to capture without light. Any error in HSE06's gap passes into these energies. Stiff modes rule the phonons' mean energy, so the Huang–Rhys factor is a lower bound. This hybrid's light, as it's calculated here, wasn't checked against measurement.", "Much of the conduction-band bottom lies on La, whose 4f levels r²SCAN misplaces, so the defect's levels are less sure than usual. The search stops at a charge of −1, though the defect may have room for more electrons. So a level may be missing where the Fermi level is high.", "The charge 0 is stable by only 0.05 eV, which is within this method's error, so it may not be stable at all. HSE06 often makes so wide a gap too narrow, by a few tenths of an eV or, in the widest, by over 2 eV, so levels may lie further from one edge or both than is given, and one just inside the true gap may be missed."], "on DD-RSH-CAM": ["Our DFT code then relaxed the perfect cell and three of the defect's structures in DD-RSH-CAM, on the same lattice. The perfect cell's atoms moved by up to 0.02 Å, which gained 0.02 eV, and the defect's structures were given the same moves beforehand. The valence-band top and the gap of 6.42 eV are DD-RSH-CAM's by our DFT code for the crystal's own cell, whose atoms were relaxed likewise, but on a k-mesh and with its symmetry kept. That widened the gap by 0.10 eV. DD-RSH-CAM's share of exact exchange falls from 100% at short range to 23% at long range, which is the inverse of the crystal's electronic permittivity, and is half way between at 0.3 Å.", "At each structure's end our DFT code searched for a lower electronic state, with the net spin free. The atoms were held in that search, so it can miss a state that is lower only once they have moved. For the states that count it found none more than 0.03 eV lower.", "With r²SCAN, VASP also relaxed the states that are stable or nearly so in a larger supercell, of 200 atoms whose images lie 14.2 Å apart, and corrected them likewise. That changed their energies by −0.01 eV at +1, −0.09 eV at 0 and −0.08 eV at −1. DD-RSH-CAM wasn't run in that cell, and its energies at those charges are given the same changes. Any other charge takes the change of the nearest one that was repeated.", "As the Fermi level rises through the gap, the defect's charge goes from +1 to 0, then −1. (+1/0) lies 5.08 eV above the valence-band top and 1.34 eV below the conduction-band bottom. (0/−1) lies 5.12 eV above the valence-band top and 1.29 eV below the conduction-band bottom.", "Counting from the valence-band top, the study from r²SCAN's energies, in HSE06's gap of 5.3 eV, has (+1/0) at 3.93 eV; (0/−1) at 4.40 eV. That puts (+1/0) 1.38 eV and (0/−1) 0.92 eV below HSE06's conduction-band bottom.", "At a charge of +1, it has 3 O at 1.27 Å, where Al had 6 O at 1.90 Å (of which 3 O are now 2.71 to 2.78 Å away), and lies 0.9 Å off the site. At a charge of 0, with one unpaired electron and 56% of the atoms' spin on one C, it has 3 O at 1.37 Å, where Al had 6 O at 1.90 Å (of which 3 O are now 2.58 to 2.63 Å away), and lies 0.8 Å off the site. At a charge of −1, it has 2 O at 1.29 Å, where Al had 6 O at 1.90 Å (of which 4 O are now 2.34 to 3.30 Å away), and lies 1.6 Å off the site.", "The defect's own relaxation in DD-RSH-CAM gained 0.10 eV at +1, 0.07 eV at 0 and 0.12 eV at −1.", "At a charge of 0 the defect can capture a hole from the valence-band top, which frees 5.08 eV. The atoms then move, by 4.1 amu^½ Å in mass-weighted distance, and give 2.23 eV to phonons, so the emission peaks at 2.85 eV. Of that relaxation, 0.43 eV is the correction for the cell's size, mostly for the ions' polarisation beyond it. The motion and its forces are only those within the cell. By the forces that set off that motion, the phonons' mean energy is 99 meV, and so the Huang–Rhys factor is 23. That makes the band 1.10 eV wide at half its height in the cold, and 1.13 eV at 300 K. The two states' parabolas cross 0.91 eV up, which is the classical barrier to capture without light. Any error in DD-RSH-CAM's gap passes into these energies. Stiff modes rule the phonons' mean energy, so the Huang–Rhys factor is a lower bound. This hybrid's light, as it's calculated here, wasn't checked against measurement.", "Much of the conduction-band bottom lies on La, whose 4f levels r²SCAN misplaces, so the defect's levels are less sure than usual. The search stops at a charge of −1, though the defect may have room for more electrons. So a level may be missing where the Fermi level is high.", "The charge 0 is stable by only 0.02 eV, which is within this method's error, so it may not be stable at all. In our tests on oxides of Zn, Cd or main-group metals, DD-RSH-CAM's gap was usually wider than the measured one, in nine of them by 0.7 eV on average. So this gap may be too wide, and levels may lie nearer one edge or both than is given."]}, "run_times": ["HSE06 single point, with a search for lower states, in our DFT code, 2 runs (80 atoms): 118 to 320 s each on 8 vCPUs (AMD EPYC).", "HSE06 relaxation, with a search for lower states, in our DFT code, 5 runs (80 atoms): 533 to 1,640 s each on 8 vCPUs (AMD EPYC, Intel Xeon).", "HSE06 band edges of the host in our DFT code (10 atoms): 9 s on 16 vCPUs (AMD EPYC).", "HSE06 relaxation of the host's own cell in our DFT code (10 atoms): 35 s on 8 vCPUs (Intel Xeon).", "HSE06 band edges of the host in our DFT code (10 atoms): 36 s on 8 vCPUs (Intel Xeon).", "DD-RSH-CAM single point, with a search for lower states, in our DFT code, 2 runs (80 atoms): 205 to 843 s each on 8 vCPUs (Intel Xeon).", "DD-RSH-CAM relaxation, with a search for lower states, in our DFT code, 5 runs (80 atoms): 909 to 2,670 s each on 8 vCPUs (AMD EPYC, Intel Xeon).", "DD-RSH-CAM band edges of the host in our DFT code (10 atoms): 19 s on 16 vCPUs (AMD EPYC).", "DD-RSH-CAM relaxation of the host's own cell in our DFT code (10 atoms): 54 s on 8 vCPUs (Intel Xeon).", "DD-RSH-CAM band edges of the host in our DFT code (10 atoms): 38 s on 8 vCPUs (AMD EPYC).", "HSE06 single point of a reference in our DFT code, 2 runs (1 to 4 atoms): 11 to 24 s each on 8 vCPUs (AMD EPYC).", "r²SCAN single point, with a search for lower states, in our DFT code, 4 runs (80 atoms): 48 to 73 s each on 8 vCPUs (AMD EPYC).", "r²SCAN single point of a reference in our DFT code, 2 runs (1 to 4 atoms): 3 to 4 s each on 8 vCPUs (AMD EPYC).", "G₀W₀ of the host in our DFT code (10 atoms): 23 s on 16 vCPUs (Intel Xeon).", "G₀W₀ of a doped supercell in our DFT code, 2 runs (80 atoms): 172 to 258 s each on 16 vCPUs (Intel Xeon)."]}